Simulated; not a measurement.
{"formula": "Ca3PdAs2", "space_group": "Pnma", "property": "orbital make-up of the electronic states", "method": {"name": "r²SCAN, with Löwdin's projections of the states", "program": "our DFT code", "known_error": "In our tests on 61 crystals, our DFT code and VASP agreed within 0.05 eV on a centre and 1 point on a share nine times in ten, but another choice of orbitals often changes a share by 10 to 60% of itself, and typically moves a centre by 0.1 eV, or by 0.3 for an early metal's d and 0.7 for a metal's p."}, "notes": ["Our DFT code projects the states on free atoms' orbitals, made orthogonal by Löwdin's method, and our own script averages over energy, so counts and shares are approximate.", "A shell's centre is the mean energy of the middle 80% of its filled states, over all its element's atoms, and its marks are the means around their 10% and 90% points. Its count includes its share of the bonds, so a formally empty shell has one too.", "Energies are from the valence-band top, and states are counted down to −12 eV, or −17 for As 4s and As 4p. A shell may have gaps between its marks, so its centre is a mean and needn't be a level. Weight in a distant band can pull a mark far out, and the centre too.", "The shares of the highest filled and the lowest empty state are means over any states that are degenerate with them. Those within 0.3 eV can differ, since a flatter band nearby can outweigh that state.", "The rest of the states lies in shells that aren't named, such as most elements' outer s, or in no orbital, as between the atoms. Most metals' empty p shells aren't projected on, so their neighbours' counts and shares take in part of that weight.", "The empty d shell of Ca is projected on for the shares, and not for the counts.", "The d shell of Ca is wide enough to take in part of the neighbours' states, so its weight in the filled states can be too high."], "caution": "The crystal's structure or ground state is in some doubt; see the notes after the results.", "structure": {"cell": {"a": 11.633, "b": 4.336, "c": 11.465}, "sites": [["Ca", "4c", 0.053, 0.25, 0.1243], ["Ca", "4c", 0.2175, 0.25, 0.8072], ["Ca", "4c", 0.3796, 0.25, 0.0531], ["Pd", "4c", 0.1282, 0.25, 0.3681], ["As", "4c", 0.311, 0.25, 0.4963], ["As", "4c", 0.4887, 0.25, 0.8104]], "relaxed_in": "r²SCAN", "starting_structure": "a calculated one from the Alexandria database"}, "values": {"filled_shells": {"Pd 4d": {"electrons_per_atom": 9.6, "centre_eV": -3.09, "lower_mark_eV": -4.1, "upper_mark_eV": -1.4}, "As 4s": {"electrons_per_atom": 1.8, "centre_eV": -10.62, "lower_mark_eV": -10.9, "upper_mark_eV": -8.5}, "As 4p": {"electrons_per_atom": 4.7, "centre_eV": -2.43, "lower_mark_eV": -4.2, "upper_mark_eV": -0.9}}, "shares_within_0.3_eV_of_the_valence_band_top_percent": {"As 4p": 48, "Pd 4d": 25, "Ca 3d": 22, "As 4s": 1, "the rest": 4}, "shares_within_0.3_eV_of_the_conduction_band_bottom_percent": {"Ca 3d": 57, "As 4p": 7, "Pd 4d": 4, "As 4s": 2, "the rest": 31}, "shares_of_the_highest_filled_state_percent": {"As 4p": 52, "Pd 4d": 23, "Ca 3d": 21, "the rest": 3}, "shares_of_the_lowest_empty_state_percent": {"Ca 3d": 57, "As 4p": 4, "Pd 4d": 3, "As 4s": 2, "the rest": 33}}, "ground_state": {"method": "r²SCAN", "program": "our DFT code", "energy_above_hull_meV_per_atom": 0, "magnetic_order": "none"}, "notes_on_the_results": {"notes": ["The remaining notes are on the crystal's structure and ground state.", "In r²SCAN, a gap as narrow as this crystal's is often half the real one, or less."]}, "run_times": {"this_property": ["Our DFT code, r²SCAN single point with density of states, 2 runs (24 atoms, 63 k-points, 325-point k-mesh for the density of states): 47 s to 1.7 min each on 16 vCPUs.", "Of these, the runs added for the analysis of the shells (methods run: r²SCAN) used 27 vCPU-minutes.", "Of these, the runs added for the analysis of the band edges (methods run: r²SCAN) used 13 vCPU-minutes.", "A calculation may also rest on runs that weren't added for it."]}}